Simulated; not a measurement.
{"formula": "C14H26CdN2O12", "space_group": "P-1", "property": "Seebeck coefficient against doping and temperature", "of": {"carriers": "electrons"}, "method": {"name": "Boltzmann equation at a constant relaxation time, on HSE06's bands with spin–orbit coupling, as our own script fitted them to its levels and r²SCAN's", "program": "The DFT code and BoltzTraP2 26.3.1", "known_error": "In our only tests with gaps over 1 eV in r²SCAN, on three oxides and TiCoSb, whose gaps reach 2.2 eV, it fell short of all 14 measured coefficients, typically by a third."}, "notes": ["BoltzTraP2 interpolated the bands from 190 k-points that symmetry leaves distinct, and misses further points near the edges by about 1 meV.", "Each mass is that of one parabolic band with as many electrons and the same conductivity or Seebeck coefficient.", "While one sign of carrier conducts, the coefficient depends on how the relaxation time changes with energy, and not on its length. The second set of values has scattering in proportion to the density of states, which in doped crystals missed measurements by more, nearly always falling short, and sometimes had the wrong sign.", "The highest power factor is sought among the dopings of 10¹⁷ to 10²¹ per cm³ that give the coefficient the carriers' own sign, and leave the Fermi level within 0.5 eV of the gap.", "Doping only moves the Fermi level in the static crystal's bands, which is crude at 10²¹ per cm³. Phonon drag and polarons are left out, and whether the crystal can be so doped or so heated isn't calculated.", "The remaining notes are on the crystal's structure and ground state.", "The gap in r²SCAN+rVV10 is typically 20 to 30% too narrow, by our tests."], "caution": "Some of these results are doubtful; see the notes after them.", "values": {"net_doping_per_cm3": [1e+18, 1e+19, 1e+20, 1e+21], "seebeck_coefficient_microvolt_per_K": {"300 K": [-697, -498, -299, -92], "600 K": [-722, -523, -323, -109], "900 K": [-726, -527, -327, -110]}, "seebeck_coefficient_with_scattering_by_density_of_states_microvolt_per_K": {"300 K": [-717, -518, -321, -118], "600 K": [-739, -540, -340, -123], "900 K": [-737, -538, -338, -119]}, "seebeck_coefficient_by_axis_microvolt_per_K": {"best conducting": {"300 K": [-705, -506, -307, -97], "600 K": [-725, -526, -326, -110], "900 K": [-727, -528, -328, -110]}, "second": {"300 K": [-642, -443, -243, -35], "600 K": [-683, -484, -285, -82], "900 K": [-703, -504, -305, -97]}, "third": {"300 K": [-710, -511, -314, -119], "600 K": [-756, -557, -358, -151], "900 K": [-760, -561, -361, -147]}}, "conductivity_over_relaxation_time_1e18_per_ohm_m_s": {"300 K": [0.0051, 0.051, 0.5, 4.5], "600 K": [0.0042, 0.042, 0.42, 3.7], "900 K": [0.0035, 0.035, 0.34, 2.9]}, "conductivity_over_relaxation_time_by_axis_1e18_per_ohm_m_s": {"best conducting": {"300 K": [0.013, 0.13, 1.3, 12], "600 K": [0.011, 0.11, 1.1, 10], "900 K": [0.0096, 0.096, 0.94, 8.2]}, "second": {"300 K": [0.002, 0.02, 0.19, 0.99], "600 K": [0.0011, 0.011, 0.11, 0.74], "900 K": [0.00081, 0.008, 0.078, 0.59]}, "third": {"300 K": [8e-05, 0.0008, 0.0079, 0.077], "600 K": [8.1e-05, 0.00081, 0.0081, 0.082], "900 K": [7.9e-05, 0.00079, 0.0079, 0.077]}}, "fermi_level_above_the_conduction_band_bottom_eV": {"300 K": [-0.16, -0.1, -0.04, 0.04], "600 K": [-0.36, -0.24, -0.12, 0.03], "900 K": [-0.56, -0.38, -0.2, 0.01]}, "conductivity_mass_in_electron_masses": {"300 K": [5.5, 5.5, 5.6, 6.3], "600 K": [6.7, 6.7, 6.8, 7.7], "900 K": [8.1, 8.1, 8.2, 9.6]}, "seebeck_mass_in_electron_masses": {"300 K": [4.8, 4.8, 4.7, 3.3], "600 K": [2.9, 2.9, 2.8, 2.0], "900 K": [2.0, 2.0, 2.0, 1.3]}, "highest_power_factor_over_relaxation_time_1e10_W_per_m_K2_s": {"300 K": 6.1, "600 K": 6.4, "900 K": 5.3}, "doping_at_that_power_factor_per_cm3": {"300 K": 4e+20, "600 K": 4e+20, "900 K": 4e+20}, "seebeck_coefficient_at_that_power_factor_microvolt_per_K": {"300 K": -184, "600 K": -196, "900 K": -202}, "gap_of_these_bands_eV": 4.17}, "structure": {"cell": {"a": 6.856, "b": 7.74, "c": 9.915, "alpha": 80.62, "beta": 88.59, "gamma": 70.16}, "sites": [["N", "2i", 0.0588, 0.7924, 0.2007], ["H", "2i", 0.0583, -0.0117, 0.6923], ["H", "2i", 0.1048, 0.1795, 0.4808], ["H", "2i", 0.126, 0.3444, 0.3107], ["H", "2i", 0.1621, 0.5574, 0.1089], ["H", "2i", 0.2603, 0.1033, 0.1694], ["H", "2i", 0.2459, 0.2107, 0.0185], ["H", "2i", 0.3312, 0.7671, 0.8591], ["H", "2i", 0.423, 0.8032, 0.9948], ["H", "2i", 0.3684, 0.3949, 0.8303], ["H", "2i", 0.4062, 0.9072, 0.4015], ["H", "2i", 0.4345, 0.1831, 0.8107], ["H", "2i", 0.4125, 0.3765, 0.602], ["H", "2i", 0.5109, 0.0476, 0.3361], ["Cd", "1a", 0, 0, 0], ["C", "2i", 0.011, 0.5611, 0.4371], ["C", "2i", 0.0151, 0.1378, 0.6863], ["C", "2i", 0.0416, 0.2469, 0.5674], ["C", "2i", 0.0852, 0.4902, 0.3177], ["C", "2i", 0.1068, 0.6094, 0.2031], ["C", "2i", 0.3923, 0.6554, 0.637], ["C", "2i", 0.4499, 0.4988, 0.5582], ["O", "2i", 0.1625, 0.1786, 0.0942], ["O", "2i", 0.3201, 0.8616, 0.9187], ["O", "2i", 0.3451, 0.6171, 0.76], ["O", "2i", 0.3956, 0.8125, 0.5808], ["O", "2i", 0.3886, 0.2671, 0.8782], ["O", "2i", 0.4326, 0.9704, 0.3123]], "relaxed_in": "r²SCAN+rVV10", "starting_structure": "a measured one from the Crystallography Open Database"}, "ground_state": {"method": "r²SCAN+rVV10", "program": "dft", "energy_above_hull_meV_per_atom": 116, "magnetic_order": "none"}, "notes_on_the_results": {"notes": ["The electrons are so heavy that they may hop rather than move in bands, which the calculation assumes.", "The bands are r²SCAN's, corrected by a fit to HSE06's own levels at 60 k-points. Near the edges the fit misses a point that is left out of it by about 27 meV, on average.", "The bands have a gap of 4.17 eV, against a gap of 3.15 eV in r²SCAN with spin–orbit coupling.", "Within 0.3 eV of their bottom, the conduction bands have minima at the zone-boundary point k = (0.5, 0, 0) (one valley). Here k is in the reciprocal axes of the conventional cell. Near the valence band's top the fit misses one of HSE06's own levels by 79 meV. Valleys with a barrier of under 15 meV between them count as one.", "The values without an axis are for grains of all orientations side by side. In so low a symmetry the axes are the conductivity's principal ones, which are found anew at each doping and temperature. It can conduct under 5% as well along the third as it does at best, so the coefficient there is of little use.", "The remaining notes are on the crystal's structure and ground state.", "Its volume ends 8% smaller than in the measured structure from which it began. The calculation leaves out thermal and zero-point expansion."]}, "run_times": {"this_property": ["r²SCAN single point, 2 runs (55 atoms): 9 s (24 k-points) and 29 s (90 k-points) on 16 vCPUs (AMD EPYC).", "r²SCAN single point with band energies, 2 runs (55 atoms, 24 k-points): 20 s (bands at 67 k-points) and 24 s (bands at 107 k-points) on 16 vCPUs (AMD EPYC).", "r²SCAN+SOC single point with band energies, 6 runs (55 atoms, 24 k-points): from 39 s (bands at 6 k-points) to 1.9 min (bands at 63 k-points) on 16 vCPUs (Intel Xeon), summing to 8.2 min.", "Gaussian-process model of a hybrid's correction to the bands, 5 runs: 1 to 3 s each on 4 vCPUs (AMD EPYC), summing to 10 s.", "HSE06+SOC single point with band energies, 5 runs (55 atoms, 8 k-points, light settings): from 2.8 min (bands at 9 k-points) to 4.9 min (bands at 12 k-points) on 32 vCPUs (Intel Xeon), summing to 20 min.", "BoltzTraP2, band interpolation and Boltzmann transport (55 atoms, 16 bands, 190 irreducible k-points): 4 s on 4 vCPUs (AMD EPYC).", "BoltzTraP2, band interpolation and search for valleys (55 atoms, 16 bands, 190 irreducible k-points): 3 s on 4 vCPUs (AMD EPYC).", "Together these used 13 vCPU-hours."]}}